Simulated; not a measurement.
{"formula": "CaAu3", "space_group": "P6_3/mmc", "property": "relaxed structure and formation energy", "method": {"name": "r²SCAN", "program": "our DFT code", "known_error": "On alloys and other crystals with few anions or none in our tests, it missed measured formation enthalpies by 0.05 eV per atom and volumes by 1.5% on average. Its competing phases and elements may have used any of our builds. Put on one zero, their energies agreed within 0.13 meV per atom in nine of ten, but about one magnetic run in fifty ended in another state."}, "notes": ["A learned potential took the relaxation's first steps, and DFT finished it. No distortion of lower symmetry was looked for, except any that an order of spins or orbitals brings, so the crystal may be unstable against one.", "The values with spin–orbit coupling rest on a further run, with no atom moved. All the others leave it out. In our tests on six compounds, our DFT code and VASP differed by 0.01 eV per atom on average in the coupling's effect on the formation energy.", "The hull is built from a list of measured and predicted phases of these elements, in the same method. Most of those were relaxed by a learned potential and then loosely by DFT, which in a few left the potential's cell as it was.", "In our tests the cohesive energies of 22 transition metals missed by 0.4 eV per atom on average, and a compound carries its elements' errors in proportion.", "The states at the Fermi level are averaged over about 0.1 eV.", "The formation energy is relative to fcc Ca and fcc Au."], "structure": {"cell": {"a": 6.051, "c": 4.987}, "sites": [["Ca", "2c", "1/3", "2/3", 0.25], ["Au", "6h", 0.8379, 0.6758, 0.25]], "relaxed_in": "r²SCAN", "before_relaxation": {"source": "a calculated one from the Alexandria database", "space_group": "P6_3/mmc", "cell": {"a": 6.195, "c": 4.93}, "sites": [["Ca", "2c", "1/3", "2/3", 0.25], ["Au", "6h", 0.8388, 0.6776, 0.25]]}}, "values": {"formation_energy_eV_per_atom": -0.573, "energy_above_hull_meV_per_atom": 46, "cohesive_energy_eV_per_atom": 3.66, "band_gap_eV": 0.0, "states_at_fermi_level_per_eV_per_atom": 0.34, "unenhanced_sommerfeld_coefficient_mJ_per_K2_per_mol_of_atoms": 0.8, "density_g_per_cm3": 13.25, "volume_Å3_per_atom": 19.77, "magnetic_order": "none", "formation_energy_with_spin_orbit_eV_per_atom": -0.561, "band_gap_with_spin_orbit_eV": 0.0, "states_at_fermi_level_with_spin_orbit_per_eV_per_atom": 0.38, "dimensions_of_bonding": 3, "is_polar": false, "nearest_neighbours_Å": {"Au–Au": 2.94, "Ca–Au": 3.03}, "neighbours": {"Ca": "12 Au (6 at 3.03 and 6 at 3.07 Å) [anticuboctahedron]", "Au": "8 Au (2 at 2.94, 4 at 3.02 and 2 at 3.11 Å) and 4 Ca (2 at 3.03 and 2 at 3.07 Å) [anticuboctahedron]"}, "lowest_mixture_of_other_formulas": [{"formula": "Ca2Au7", "space_group": "Cmcm", "share_of_atoms": 0.75, "formation_energy_eV_per_atom": -0.571, "structure_is_by_analogy": true}, {"formula": "CaAu2", "space_group": "Imma", "share_of_atoms": 0.25, "formation_energy_eV_per_atom": -0.763, "structure_is_from": "the Materials Project"}], "energy_above_that_mixture_meV_per_atom": 46}, "notes_on_the_results": {"notes": ["Another structure of this formula, one built by analogy with a form of YbAu₃, in space group Pmmn, lies 14 meV per atom below the crystal. That structure has a formation energy of −0.587 eV per atom and 19.7 Å³ per atom, and is listed with 8 atoms in its primitive cell. On its own mesh of k-points, that structure's gap is zero in r²SCAN.", "The relaxed crystal is itself among the listed phases, one built by analogy with a form of YbAu₃.", "No lower state came from starting with parallel spins."]}, "run_times": {"relaxation_and_ground_state": ["The learned potential PET-MAD, first guess at the structure, which DFT may not use (8 atoms): 15 s on 4 vCPUs (Intel Xeon).", "Our DFT code, r²SCAN single point, 5 runs (8 atoms): from 5 s (252 k-points, light settings) to 14 s (640 k-points) on 4 vCPUs (AMD EPYC), summing to 51 s.", "Our DFT code, r²SCAN relaxation (8 atoms, 288 k-points, 5 steps): 10 s on 4 vCPUs (AMD EPYC).", "Our DFT code, r²SCAN relaxation (8 atoms, 640 k-points, 6 steps): 10 s on 16 vCPUs (AMD EPYC).", "Our DFT code, r²SCAN single point with band energies (8 atoms, 392 k-points, bands at 136 k-points): 24 s on 4 vCPUs (AMD EPYC).", "Our DFT code, r²SCAN single point with density of states (8 atoms, 150 k-points, 1,200-point k-mesh for the density of states): 11 s on 4 vCPUs (AMD EPYC).", "Our DFT code, r²SCAN+SOC single point with density of states (8 atoms, 150 k-points, 1,200-point k-mesh for the density of states): 17 s on 16 vCPUs (AMD EPYC).", "Together these used 15 vCPU-minutes."]}}